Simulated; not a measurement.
{"film": "amorphous In–Ga oxide (In:Ga = 1:1)", "defect": "one H in an oxygen vacancy", "method": "Plane-wave PAW DFT in VASP 6.6.1, with the potentials In_d, Ga_d_GW, Zn, O and H, at 450 eV, in a periodic amorphous cell of about 72 metal atoms, made self-consistent at the one k-point (¼, ¼, ¼). Each run begins with a rough one in PBEsol, which in a charged cell gives a BRMIX warning, as it starts from neutral atoms. Every run is a single point at a structure that r²SCAN relaxed in our DFT code, in a cell that a learned potential had quenched. A defect's structure is a minimum from a search about one site. It needn't be the lowest there, nor its charge the stable one. The cell has one defect for about 100 O, and a uniform background cancels any charge. Its O are matched to the perfect film's by the least movement, which also names any vacant site, and a distance from the defect is from the nearest of that site and its H. r²SCAN and LAK are meta-GGAs, and HSE06 is a screened hybrid. A quadrupole coupling, as NMR sees it, is C_Q = eQV_zz/h, where V_zz is the largest principal value in size of the electric field gradient at the nucleus, with the atoms at rest and no spin. η is that tensor's asymmetry, from 0 to 1, and near 1 the sign of C_Q means little. Q is 2.85783 for ²H, −25.58 for ¹⁷O, 772 for ¹¹⁵In, 107 for ⁷¹Ga and 122 for ⁶⁷Zn, in mb (Pyykkö, Mol. Phys. 116, 1328, 2018), the last good to 8%. The cores are frozen, so their polarisation is left out. The atoms described are any H, any hydroxyl's O, the nearest metal to any H on metal and, where electrons are trapped, the nearby metal or pair of metals whose spheres gain most s electrons in r²SCAN. Beside an H, those must also match the metals that hold the electrons in our DFT code. If that leaves no O or no metal, the most changed one is added, which is that within 4 Å whose 1s level the defect moves most, up or down. In, Ga and Zn count as bonded to O within 2.65, 2.35 and 2.5 Å, and to H within 2.45, 2.2 and 2.25, and H to O within 1.3.", "film's_making": "The film is modelled by 8 cubic, periodic and stoichiometric cells of 180 atoms, with no surface and no hydrogen of their own. A learned potential cooled each from a melt, at 10 K/ps from 1,900 to 700 K, at no pressure. r²SCAN relaxed the cells to zero pressure, though a cube keeps a shear stress of about 1 GPa, and aged them: it put a vacancy (neutral, and +2) or a proton at each O, or a hydride beside each metal atom, relaxed, undid that and relaxed again, and kept any form that was over 0.04 eV lower with no O–O or metal–metal bond. A wider search can still find lower ones. A sputtered or ALD film isn't made so, and its structure may differ.", "known_errors": "Against PySCF's r²SCAN with all electrons in 11 small molecules, the gradients at In, Ga and Zn were on average 10 to 12% too small with the usual potentials, and 2 to 4% with semicore ones, which free the next s and p shells. With either they were about 4% too small at O, and 3% too large at H. In four cells of amorphous InGaZnO₄, semicore potentials raised In's by 10%, Ga's by 9% and Zn's by 4%. No value here is corrected for that. In five defects' cells with the usual potentials, a cutoff of 600 eV or four k-points moved an element's in r²SCAN by under 1% on average. No larger cell was tried, and no second code has repeated a film.", "lab_check": "Against seven measured couplings of Zn, Ga and O in crystalline oxides and hydroxides, r²SCAN's median miss was 20%, which misses our bar of 15%, LAK's 20% and HSE06's 18%. r²SCAN's were 20 to 26% too small at three Ga, 43% at the one Zn, and up to 17% too large at three O. With semicore potentials, which we tried afterwards, its median miss was 18%. We found none at In or H, or in a film.", "series": "Quadrupole couplings: single H atoms in oxygen vacancies in amorphous In–Ga oxide (In:Ga = 1:1)", "cell": {"name": "cell 5, site 135", "atoms_with_no_defect": "In36 Ga36 O108", "side_Å": 13.21, "film's_density_g/cm³": 6.02}, "charge": "+1", "hydrogen_is": "H on metal", "metals_about_the_vacant_site_in_the_perfect_film": "In3Ga", "atoms_within_4_Å_of_the_defect_or_described_below,_by_their_numbers_in_this_cell,_xyz_in_Å": "the vacant site: -0.58 -1.05 0.03; H 179: 0.00 0.00 0.00; In 24: 0.08 0.63 -1.64; In 9: -0.99 1.00 1.40; O 148: -2.59 -0.27 1.01; O 134: -1.70 -2.81 -1.17; O 117: 2.16 -1.06 0.80; O 163: -0.28 -0.83 2.55; In 27: -3.12 -1.29 -0.75; Ga 61: 1.08 -1.91 1.99; O 160: -1.73 -0.36 -2.37; O 144: 0.88 1.84 1.92; O 123: 1.04 -0.81 -2.73; O 73: 0.66 -3.53 1.26; In 30: -2.16 -1.74 2.52; O 130: -2.11 2.28 0.12; In 16: -0.60 -2.28 -2.83; O 164: 0.07 2.62 -1.69; In 17: 2.79 0.73 1.69; O 171: 3.00 1.48 -0.35; O 119: 1.08 -3.37 -2.02; O 135: -3.23 -3.18 1.36; Ga 56: 1.40 -4.12 -0.39; Ga 40: -1.31 3.66 -0.92", "about_this_form": ["The film doesn't go back once this defect is undone, so its changes include a lasting rearrangement."], "nuclei": [{"nucleus": "²H of atom 179", "is": "an H on metal", "neighbours_(and_how_many_O_each_metal_has)": "In at 1.76 Å (3 O), In at 1.99 Å (5 O); nearest O at 2.53 and 2.69 Å", "C_Q_MHz": {"r²SCAN": 0.064, "LAK": 0.067, "HSE06": 0.065}, "η": {"r²SCAN": 0.32, "LAK": 0.31, "HSE06": 0.32}}, {"nucleus": "¹⁷O of atom 160", "is": "the most changed O within 4 Å", "neighbours_(and_how_many_O_each_metal_has)": "Ga at 1.85 Å (5 O), In at 2.19 Å (3 O), In at 2.27 Å (5 O), In at 2.33 Å (6 O)", "from_the_defect_Å": 2.75, "in_the_perfect_film": "Ga at 1.80 Å (5 O), In at 2.10 Å (6 O), In at 2.16 Å (5 O)", "moved_from_there_Å": 0.38, "in_the_perfect_film_in_r²SCAN": {"C_Q_MHz": 5.3, "η": 0.61}, "C_Q_MHz": {"r²SCAN": 2.37, "LAK": 2.19, "HSE06": 2.51}, "η": {"r²SCAN": 0.85, "LAK": 0.82, "HSE06": 0.88}}, {"nucleus": "¹¹⁵In of atom 24", "is": "the nearest metal to an H on metal", "neighbours": "O at 1.99, 2.05 and 2.19 Å; H at 1.76 Å; nearest metal In at 3.21 Å", "from_the_defect_Å": 1.76, "in_the_perfect_film": "O at 2.03, 2.09, 2.17, 2.22 and 2.23 Å; nearest metal Ga at 3.09 Å", "moved_from_there_Å": 1.49, "in_the_perfect_film_in_r²SCAN": {"C_Q_MHz": -125, "η": 0.26}, "C_Q_MHz": {"r²SCAN": 383, "LAK": 378, "HSE06": 401}, "η": {"r²SCAN": 0.41, "LAK": 0.4, "HSE06": 0.43}}], "other_atoms_within_4_Å": {"columns": "the atom (and its neighbours), its distance from the defect in Å, C_Q in MHz in the perfect film in r²SCAN, the same here in r²SCAN, LAK and HSE06, and η here in r²SCAN", "rows": ["In 9 (5 O and 1 H, was 6 O) 1.99 -201 -207 -206 -217 0.18", "O 148 (In4) 2.37 1.52 -2.47 -2.42 -2.53 0.41", "O 134 (In3, was In4) 2.40 2.69 4.48 4.05 4.81 0.52", "O 117 (In2Ga, was In3Ga) 2.53 -2.95 3.61 3.37 3.73 0.29", "O 163 (In2Ga, was InGa2) 2.55 5.02 3.73 3.46 3.90 0.36", "In 27 (6 O) 2.67 267 -205 -202 -215 0.77", "Ga 61 (4 O) 2.71 -11.9 12.4 12.4 12.9 0.45", "O 144 (In4, was In3) 2.80 4.68 -2.62 -2.59 -2.63 0.91", "O 123 (In3Ga, was In3) 3.03 5.59 3.23 2.99 3.42 0.42", "O 73 (Ga3, was InGa3) 3.03 -2.59 4.57 4.25 4.75 0.72", "In 30 (5 O) 3.03 281 -125 -123 -132 0.89", "O 130 (InGa2) 3.10 3.89 5.11 4.80 5.35 0.42", "In 16 (5 O) 3.11 202 159 156 167 0.90", "O 164 (In2Ga) 3.12 -4.07 4.28 -3.92 4.55 0.96", "In 17 (5 O) 3.34 226 297 294 313 0.78", "O 171 (InGa2) 3.36 4.53 4.72 4.37 4.95 0.38", "O 119 (InGa2) 3.51 5.70 5.70 5.34 5.89 0.32", "O 135 (In4, was In5) 3.66 1.75 -1.67 -1.59 -1.78 0.71", "Ga 56 (4 O, was 5 O) 3.67 -14.6 -16.1 -16.2 -16.8 0.93", "Ga 40 (5 O) 3.99 -14.3 18.0 18.2 18.6 0.39"]}, "run_times": ["r²SCAN ground state, with core levels and field gradients, in VASP, 2 runs (180 atoms): 474 to 792 s each on 16 vCPUs (AMD EPYC, Intel Xeon).", "LAK ground state, with core levels and field gradients, in VASP (180 atoms): 789 s on 16 vCPUs (Intel Xeon).", "HSE06 ground state, with core levels and field gradients, in VASP (180 atoms): 3,135 s on 16 vCPUs (AMD EPYC)."]}